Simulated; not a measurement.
{"material": "amorphous Ta₀.₈Si₀.₂O₂.₀₆N₀.₂₃ on Si₃Ge", "family": "amorphous insulators on silicon, germanium and other cubic channels", "design": {"channel": "Si3Ge", "host": "Ta", "guest": "Si", "share": 0.2, "nitrogen": 0.1}, "what": "one periodic stack of amorphous Ta₀.₈Si₀.₂O₂.₀₆N₀.₂₃ and Si₃Ge(001), with two interfaces", "formula": "Ta28Ge24N10O85Si71", "method": "A stack is periodic, with two abrupt interfaces on Si₃Ge(001), and has no native oxide, interlayer, hydrogen or fixed charge. The insulator has just enough extra anions to take the electrons of the faces' cut bonds. The channel is an unstrained, ordered cell of eight atoms, and not a random alloy. The insulator was melted and quenched between the faces by the learned potential PET-MAD, with every mass set to 25 u, under restraints that keep the channel whole, its back bonds free of anions, the anions apart and the film unpolarised. Then r²SCAN relaxed it for up to about eight steps at one k-point, with the channel's inner planes held, and lined up the two sides by the potentials at their atoms. The insulator's edges are medians over 6 cells of the glass alone, which PET-MAD quenched and r²SCAN relaxed. They are from PBE0 with 1/ε∞ of exact exchange, in one snapshot of PET-MAD's zero-point and 300 K vibrations. The channel's edges are HSE06's at r²SCAN's lattice, with the valence edge raised as spin–orbit coupling raises r²SCAN's. The code is our DFT code, but for the channel's lattice and spin–orbit shift and the glass's ε∞, which are VASP's.", "check_against_measurements": {"summary": "This method failed its check, against internal photoemission from one group on 12 channels and photoemission from seven groups on silicon. Between channels, a change in the insulator's conduction edge over the channel's valence edge was 0.68 eV off (root mean square), where 0.5 was allowed and predicting no change gives 0.70. A change of insulator was 0.69 eV off for electrons, against 0.64, and 0.87 for holes, against 0.92. Without silica, both were about twice as far off as predicting no change. Against internal photoemission, the conduction edges of insulators other than silica lay 0.5 eV too low on silicon, on average, and 0.5 eV too high on germanium. Barriers for holes were 0.7 eV too high on average, and Al₂O₃'s and HfO₂'s on silicon 0.9 to 2.3 eV too high. Nine of the alloy channels weren't compared, SiGe among them. The channel's gap, which the barrier for electrons subtracts, is unchecked, as are the density, the permittivity and the bonds.", "properties": {}}, "caveats": ["The potential feels no long-range field, and it sets where the ions near the interface end up, and so the interface's dipole. Melting eight pairs again in r²SCAN moved their mean barriers by up to 0.7 eV, and the standard errors leave that out.", "A stack has a gap if r²SCAN gives it over 0.3 eV at its one k-point. The others are averaged in, and the mean is unsound if they are the majority.", "By our own rule, a cell is partly crystallised if its cations' strongest Bragg peak is over half a perfect crystal's. Glassy ones have 0.15 to 0.4 of it, and some lie between.", "The hybrid's gaps of these glasses can miss those of real films by about 2 eV either way. Silica's is 9.9 eV against a measured 8.9 (Afanas'ev and Stesmans, 2000)."], "against_photoemission": "This very pair wasn't compared. In the check's Ta₂O₅ on Si, the barrier for holes is 0.53 eV above one group's measured value. Nitrogen moves the valence edge, and this design may miss by another amount.", "this_stack": {"electron_barrier_ev": 0.09, "hole_barrier_ev": 4.183, "r2scan_gap_at_one_k_point_ev": 0.136}, "mean_of_all_stacks": {"electron_barrier_ev": 0.597, "hole_barrier_ev": 3.68, "percent_with_a_gap": 70.0}, "partly_crystallised": false, "strongest_bragg_peak_of_the_cations": 0.353, "mean_atom_of_the_channel_faces": {"bonds_to_insulator_anions": 2.062, "bonds_to_insulator_cations": 0.0, "bonds_along_the_face": 0.0, "share_with_under_four_bonds": 0.0}, "largest_force_left_ev_angstrom": 0.094, "quench_ps": 13.8, "structure_from_learned_potential": {"lattice_angstrom": [[10.99, 0.0, 0.0], [0.0, 10.99, 0.0], [0.0, 0.0, 32.078]], "sites_fractional": [["Si", 0.9945, 0.0063, 0.4169], ["Si", 0.1931, 0.2044, 0.4285], ["Si", 0.9716, 0.4887, 0.4313], ["Si", 0.2812, 0.7969, 0.4337], ["Si", 0.4981, 0.9958, 0.423], ["Si", 0.7671, 0.2762, 0.4361], ["Si", 0.5004, 0.5115, 0.4256], ["Si", 0.7977, 0.8077, 0.4329], ["Ge", 0.1149, 0.3742, 0.3887], ["Si", 0.3703, 0.134, 0.3876], ["Ge", 0.1297, 0.8718, 0.3848], ["Si", 0.3719, 0.6397, 0.3885], ["Ge", 0.6265, 0.3742, 0.3877], ["Si", 0.8666, 0.1424, 0.3841], ["Ge", 0.6392, 0.8793, 0.3856], ["Si", 0.8775, 0.6401, 0.3902], ["Si", 0.9987, 0.2532, 0.3415], ["Ge", 0.2548, 0.0035, 0.3421], ["Si", 0.0021, 0.7476, 0.3431], ["Ge", 0.2503, 0.5028, 0.3455], ["Si", 0.498, 0.2534, 0.3439], ["Ge", 0.7544, 0.0077, 0.341], ["Si", 0.5038, 0.7525, 0.3438], ["Ge", 0.7521, 0.5075, 0.3448], ["Si", 0.1236, 0.1264, 0.2998], ["Si", 0.3764, 0.3736, 0.2998], ["Si", 0.1236, 0.6264, 0.2998], ["Si", 0.3764, 0.8736, 0.2998], ["Si", 0.6236, 0.1264, 0.2998], ["Si", 0.8764, 0.3736, 0.2998], ["Si", 0.6236, 0.6264, 0.2998], ["Si", 0.8764, 0.8736, 0.2998], ["Si", 0.9986, 0.0014, 0.2579], ["Si", 0.2514, 0.2486, 0.2579], ["Si", 0.9986, 0.5014, 0.2579], ["Si", 0.2514, 0.7486, 0.2579], ["Si", 0.4986, 0.0014, 0.2579], ["Si", 0.7514, 0.2486, 0.2579], ["Si", 0.4986, 0.5014, 0.2579], ["Si", 0.7514, 0.7486, 0.2579], ["Ge", 0.1236, 0.3736, 0.2151], ["Si", 0.3764, 0.1264, 0.2151], ["Ge", 0.1236, 0.8736, 0.2151], ["Si", 0.3764, 0.6264, 0.2151], ["Ge", 0.6236, 0.3736, 0.2151], ["Si", 0.8764, 0.1264, 0.2151], ["Ge", 0.6236, 0.8736, 0.2151], ["Si", 0.8764, 0.6264, 0.2151], ["Si", 0.9986, 0.2486, 0.1713], ["Ge", 0.2514, 0.0014, 0.1713], ["Si", 0.9986, 0.7486, 0.1713], ["Ge", 0.2514, 0.5014, 0.1713], ["Si", 0.4986, 0.2486, 0.1713], ["Ge", 0.7514, 0.0014, 0.1713], ["Si", 0.4986, 0.7486, 0.1713], ["Ge", 0.7514, 0.5014, 0.1713], ["Si", 0.1236, 0.1264, 0.1285], ["Si", 0.3764, 0.3736, 0.1285], ["Si", 0.1236, 0.6264, 0.1285], ["Si", 0.3764, 0.8736, 0.1285], ["Si", 0.6236, 0.1264, 0.1285], ["Si", 0.8764, 0.3736, 0.1285], ["Si", 0.6236, 0.6264, 0.1285], ["Si", 0.8764, 0.8736, 0.1285], ["Si", 0.9942, 0.0082, 0.0871], ["Si", 0.2492, 0.2489, 0.0871], ["Si", 0.9977, 0.5003, 0.0889], ["Si", 0.2526, 0.7522, 0.0861], ["Si", 0.4988, 0.0028, 0.0853], ["Si", 0.7514, 0.2491, 0.0835], ["Si", 0.4989, 0.5024, 0.0845], ["Si", 0.7384, 0.7609, 0.0893], ["Ge", 0.113, 0.3684, 0.0464], ["Si", 0.3685, 0.1237, 0.043], ["Ge", 0.111, 0.8696, 0.0473], ["Si", 0.3805, 0.638, 0.0415], ["Ge", 0.6178, 0.3679, 0.0391], ["Si", 0.8887, 0.1383, 0.0396], ["Ge", 0.6091, 0.8665, 0.0409], ["Si", 0.8644, 0.6281, 0.0544], ["Si", 0.0307, 0.2464, 0.9914], ["Ge", 0.2121, 0.0118, 0.0021], ["Si", 0.9671, 0.7533, 0.0096], ["Ge", 0.2421, 0.5006, 0.0055], ["Si", 0.4511, 0.2764, 0.0001], ["Ge", 0.7815, 0.9752, 0.0041], ["Si", 0.5089, 0.6847, 0.9833], ["Ge", 0.7444, 0.5242, 0.0037], ["O", 0.7921, 0.1472, 0.7691], ["Ta", 0.7827, 0.3934, 0.6862], ["Ta", 0.6129, 0.6917, 0.5047], ["O", 0.378, 0.0117, 0.5143], ["Ta", 0.8334, 0.7546, 0.6483], ["Ta", 0.491, 0.8845, 0.9043], ["O", 0.4542, 0.2335, 0.5005], ["N", 0.4462, 0.2441, 0.6287], ["O", 0.265, 0.031, 0.8085], ["Si", 0.619, 0.1806, 0.8374], ["O", 0.6428, 0.5867, 0.5507], ["O", 0.4485, 0.4994, 0.6244], ["O", 0.7821, 0.0374, 0.9507], ["O", 0.7183, 0.2274, 0.4779], ["O", 0.0967, 0.5879, 0.7353], ["O", 0.5637, 0.1271, 0.7176], ["O", 0.4497, 0.874, 0.8442], ["O", 0.0558, 0.8969, 0.8335], ["O", 0.652, 0.9011, 0.8945], ["Ta", 0.9903, 0.5154, 0.9405], ["Ta", 0.3291, 0.5498, 0.9141], ["O", 0.5419, 0.8819, 0.7304], ["Ta", 0.1111, 0.0585, 0.8449], ["Ta", 0.5603, 0.5422, 0.6684], ["O", 0.2204, 0.1639, 0.8808], ["O", 0.2853, 0.864, 0.5647], ["N", 0.1791, 0.2711, 0.6349], ["O", 0.5303, 0.6685, 0.8044], ["O", 0.0893, 0.6579, 0.5648], ["O", 0.5812, 0.5946, 0.4582], ["O", 0.5849, 0.0838, 0.8018], ["O", 0.9716, 0.1535, 0.6205], ["O", 0.8692, 0.3856, 0.4396], ["N", 0.1969, 0.5353, 0.9488], ["Ta", 0.1324, 0.6311, 0.6236], ["N", 0.7246, 0.5599, 0.6498], ["Ta", 0.4704, 0.2445, 0.6891], ["O", 0.4125, 0.9267, 0.6353], ["O", 0.2265, 0.77, 0.6339], ["O", 0.0184, 0.6509, 0.9784], ["Ta", 0.8495, 0.0797, 0.6601], ["O", 0.3495, 0.3815, 0.9005], ["O", 0.5752, 0.1062, 0.552], ["O", 0.3197, 0.13, 0.6957], ["Si", 0.3144, 0.9103, 0.8292], ["O", 0.7163, 0.8722, 0.7806], ["O", 0.0575, 0.1419, 0.797], ["Ta", 0.2137, 0.4664, 0.7171], ["O", 0.8859, 0.4975, 0.7148], ["O", 0.219, 0.2581, 0.4756], ["N", 0.5995, 0.3746, 0.6789], ["O", 0.8908, 0.3981, 0.6287], ["O", 0.8223, 0.521, 0.9551], ["O", 0.6738, 0.3649, 0.5846], ["O", 0.8901, 0.9138, 0.6409], ["O", 0.4337, 0.0368, 0.9118], ["Ta", 0.6561, 0.7145, 0.7669], ["O", 0.9785, 0.5821, 0.8848], ["Ta", 0.9897, 0.7469, 0.8591], ["O", 0.3456, 0.3579, 0.5615], ["O", 0.9152, 0.3358, 0.7812], ["O", 0.6473, 0.6504, 0.9929], ["O", 0.5054, 0.8142, 0.9587], ["Si", 0.2809, 0.8935, 0.6133], ["Ta", 0.3161, 0.3882, 0.6173], ["O", 0.6015, 0.6251, 0.7214], ["O", 0.9899, 0.6635, 0.6508], ["O", 0.6639, 0.8165, 0.653], ["Si", 0.2225, 0.8397, 0.9155], ["O", 0.5612, 0.037, 0.4669], ["N", 0.1241, 0.3159, 0.7253], ["O", 0.7446, 0.7772, 0.4796], ["O", 0.4629, 0.2265, 0.9527], ["Ta", 0.1738, 0.1273, 0.6686], ["O", 0.8928, 0.5077, 0.5521], ["Ta", 0.8071, 0.9995, 0.896], ["O", 0.2247, 0.4922, 0.5118], ["Ta", 0.0022, 0.2185, 0.7464], ["Si", 0.499, 0.0962, 0.508], ["O", 0.1445, 0.4644, 0.5933], ["Ta", 0.5119, 0.842, 0.6741], ["Ta", 0.333, 0.3574, 0.5008], ["O", 0.4921, 0.221, 0.8585], ["O", 0.9649, 0.0644, 0.8812], ["O", 0.0135, 0.5388, 0.4771], ["O", 0.8547, 0.743, 0.7146], ["O", 0.4433, 0.6941, 0.671], ["O", 0.0978, 0.773, 0.9059], ["O", 0.7166, 0.1211, 0.8692], ["N", 0.0071, 0.3485, 0.954], ["O", 0.3051, 0.5707, 0.8519], ["O", 0.8728, 0.2405, 0.6951], ["Ta", 0.3764, 0.2115, 0.9006], ["O", 0.2573, 0.8046, 0.4845], ["O", 0.1228, 0.133, 0.9796], ["Ta", 0.0657, 0.5108, 0.5332], ["O", 0.3379, 0.7477, 0.9079], ["O", 0.903, 0.911, 0.4424], ["O", 0.0357, 0.0828, 0.7032], ["O", 0.3223, 0.5459, 0.7608], ["O", 0.7754, 0.003, 0.7067], ["O", 0.1925, 0.0031, 0.6284], ["Ta", 0.3603, 0.6436, 0.8046], ["Ta", 0.9339, 0.6315, 0.7492], ["N", 0.7077, 0.1344, 0.6326], ["O", 0.2408, 0.9296, 0.8747], ["O", 0.7134, 0.3643, 0.7422], ["O", 0.4091, 0.4391, 0.4575], ["N", 0.4832, 0.7851, 0.5178], ["O", 0.8844, 0.8561, 0.9867], ["O", 0.4637, 0.5811, 0.9484], ["O", 0.7787, 0.6128, 0.7826], ["O", 0.6855, 0.3031, 0.8203], ["O", 0.0951, 0.0964, 0.4405], ["O", 0.2389, 0.9183, 0.9566], ["Si", 0.3528, 0.8655, 0.5193], ["O", 0.814, 0.7005, 0.5945], ["Ta", 0.5992, 0.2153, 0.5971], ["Ta", 0.6667, 0.0231, 0.7528], ["Ta", 0.0246, 0.3097, 0.6044], ["O", 0.3939, 0.8917, 0.4299], ["O", 0.3688, 0.3712, 0.7073], ["O", 0.8576, 0.8346, 0.8771], ["O", 0.9893, 0.6858, 0.8033], ["Si", 0.7734, 0.2939, 0.7802], ["O", 0.3551, 0.3852, 0.9957], ["Ta", 0.7625, 0.5227, 0.5871], ["N", 0.223, 0.5172, 0.6609], ["O", 0.2743, 0.7897, 0.8014], ["O", 0.0369, 0.3266, 0.547]]}, "structure_after_r2scan": {"lattice_angstrom": [[10.99, 0.0, 0.0], [0.0, 10.99, 0.0], [0.0, 0.0, 32.078]], "sites_fractional": [["Si", 0.9964, 0.0032, 0.4161], ["Si", 0.1964, 0.1989, 0.4264], ["Si", 0.9698, 0.4783, 0.4305], ["Si", 0.281, 0.7895, 0.4311], ["Si", 0.4966, 0.9887, 0.4218], ["Si", 0.7647, 0.2683, 0.4345], ["Si", 0.5021, 0.5046, 0.4236], ["Si", 0.801, 0.8047, 0.4317], ["Ge", 0.1153, 0.3694, 0.3884], ["Si", 0.3723, 0.1304, 0.3872], ["Ge", 0.1292, 0.8677, 0.3841], ["Si", 0.3725, 0.6338, 0.3879], ["Ge", 0.6264, 0.3685, 0.3867], ["Si", 0.868, 0.1391, 0.3843], ["Ge", 0.6404, 0.8754, 0.3854], ["Si", 0.8803, 0.6364, 0.3909], ["Si", 0.997, 0.2509, 0.3411], ["Ge", 0.2543, 0.0016, 0.3417], ["Si", 0.0007, 0.7452, 0.3425], ["Ge", 0.2492, 0.5001, 0.3448], ["Si", 0.497, 0.2511, 0.3429], ["Ge", 0.7546, 0.0068, 0.3406], ["Si", 0.5035, 0.7504, 0.3434], ["Ge", 0.7523, 0.5064, 0.3446], ["Si", 0.1236, 0.1264, 0.2998], ["Si", 0.3764, 0.3736, 0.2998], ["Si", 0.1236, 0.6264, 0.2998], ["Si", 0.3764, 0.8736, 0.2998], ["Si", 0.6236, 0.1264, 0.2998], ["Si", 0.8764, 0.3736, 0.2998], ["Si", 0.6236, 0.6264, 0.2998], ["Si", 0.8764, 0.8736, 0.2998], ["Si", 0.9986, 0.0014, 0.2579], ["Si", 0.2514, 0.2486, 0.2579], ["Si", 0.9986, 0.5014, 0.2579], ["Si", 0.2514, 0.7486, 0.2579], ["Si", 0.4986, 0.0014, 0.2579], ["Si", 0.7514, 0.2486, 0.2579], ["Si", 0.4986, 0.5014, 0.2579], ["Si", 0.7514, 0.7486, 0.2579], ["Ge", 0.1236, 0.3736, 0.2151], ["Si", 0.3764, 0.1264, 0.2151], ["Ge", 0.1236, 0.8736, 0.2151], ["Si", 0.3764, 0.6264, 0.2151], ["Ge", 0.6236, 0.3736, 0.2151], ["Si", 0.8764, 0.1264, 0.2151], ["Ge", 0.6236, 0.8736, 0.2151], ["Si", 0.8764, 0.6264, 0.2151], ["Si", 0.9986, 0.2486, 0.1713], ["Ge", 0.2514, 0.0014, 0.1713], ["Si", 0.9986, 0.7486, 0.1713], ["Ge", 0.2514, 0.5014, 0.1713], ["Si", 0.4986, 0.2486, 0.1713], ["Ge", 0.7514, 0.0014, 0.1713], ["Si", 0.4986, 0.7486, 0.1713], ["Ge", 0.7514, 0.5014, 0.1713], ["Si", 0.1236, 0.1264, 0.1285], ["Si", 0.3764, 0.3736, 0.1285], ["Si", 0.1236, 0.6264, 0.1285], ["Si", 0.3764, 0.8736, 0.1285], ["Si", 0.6236, 0.1264, 0.1285], ["Si", 0.8764, 0.3736, 0.1285], ["Si", 0.6236, 0.6264, 0.1285], ["Si", 0.8764, 0.8736, 0.1285], ["Si", 0.9974, 0.0036, 0.0865], ["Si", 0.2513, 0.2463, 0.0875], ["Si", 0.0007, 0.4964, 0.0893], ["Si", 0.2559, 0.7487, 0.0861], ["Si", 0.5033, 0.9981, 0.0855], ["Si", 0.7533, 0.2452, 0.0827], ["Si", 0.5025, 0.4972, 0.0837], ["Si", 0.7402, 0.758, 0.089], ["Ge", 0.1142, 0.3631, 0.0462], ["Si", 0.3694, 0.1159, 0.0442], ["Ge", 0.1131, 0.8618, 0.0467], ["Si", 0.3819, 0.6307, 0.0412], ["Ge", 0.6199, 0.3607, 0.0366], ["Si", 0.8875, 0.1282, 0.0379], ["Ge", 0.607, 0.8579, 0.0394], ["Si", 0.8652, 0.6212, 0.0553], ["Si", 0.0333, 0.2356, 0.9929], ["Ge", 0.2156, 0.0043, 0.0027], ["Si", 0.9705, 0.7406, 0.0103], ["Ge", 0.2499, 0.4885, 0.0067], ["Si", 0.451, 0.2617, 0.9997], ["Ge", 0.783, 0.9594, 0.0042], ["Si", 0.5164, 0.6848, 0.9858], ["Ge", 0.7481, 0.5196, 0.0039], ["O", 0.8006, 0.1143, 0.7692], ["Ta", 0.7932, 0.3581, 0.6839], ["Ta", 0.6207, 0.6797, 0.501], ["O", 0.379, 0.9922, 0.5156], ["Ta", 0.8373, 0.7211, 0.6466], ["Ta", 0.4915, 0.8594, 0.8999], ["O", 0.4558, 0.2148, 0.5017], ["N", 0.4524, 0.2148, 0.6274], ["O", 0.2681, 0.9986, 0.8066], ["Si", 0.6224, 0.1616, 0.8368], ["O", 0.6442, 0.5707, 0.5478], ["O", 0.4563, 0.4701, 0.6235], ["O", 0.7778, 0.0076, 0.9478], ["O", 0.7135, 0.2182, 0.476], ["O", 0.1008, 0.5516, 0.735], ["O", 0.5661, 0.0892, 0.7159], ["O", 0.4379, 0.8188, 0.8406], ["O", 0.0644, 0.8704, 0.8325], ["O", 0.6515, 0.873, 0.8862], ["Ta", 0.9997, 0.502, 0.9415], ["Ta", 0.3398, 0.533, 0.9171], ["O", 0.5584, 0.8437, 0.7296], ["Ta", 0.116, 0.0343, 0.8455], ["Ta", 0.57, 0.5086, 0.667], ["O", 0.2252, 0.1407, 0.8791], ["O", 0.2942, 0.8291, 0.5629], ["N", 0.189, 0.2373, 0.6331], ["O", 0.5464, 0.6433, 0.7991], ["O", 0.0865, 0.6247, 0.5672], ["O", 0.5929, 0.5851, 0.4541], ["O", 0.5887, 0.0633, 0.8007], ["O", 0.99, 0.1162, 0.6218], ["O", 0.8635, 0.3812, 0.4406], ["N", 0.2025, 0.5204, 0.9495], ["Ta", 0.1339, 0.5966, 0.6247], ["N", 0.7324, 0.5286, 0.6461], ["Ta", 0.4766, 0.2104, 0.6878], ["O", 0.4179, 0.8899, 0.634], ["O", 0.2322, 0.7338, 0.6324], ["O", 0.0282, 0.6388, 0.9797], ["Ta", 0.8575, 0.0492, 0.6595], ["O", 0.3536, 0.361, 0.9019], ["O", 0.5801, 0.0814, 0.5513], ["O", 0.3247, 0.0979, 0.6917], ["Si", 0.3051, 0.8734, 0.8268], ["O", 0.7274, 0.847, 0.7808], ["O", 0.0664, 0.1162, 0.7967], ["Ta", 0.2268, 0.4395, 0.7191], ["O", 0.8887, 0.4668, 0.7125], ["O", 0.2254, 0.2526, 0.4737], ["N", 0.6091, 0.3397, 0.6754], ["O", 0.9045, 0.3583, 0.6292], ["O", 0.8326, 0.5097, 0.9565], ["O", 0.6776, 0.3389, 0.5824], ["O", 0.8934, 0.8813, 0.6411], ["O", 0.4449, 0.0159, 0.9025], ["Ta", 0.6724, 0.6872, 0.7628], ["O", 0.9911, 0.5614, 0.884], ["Ta", 0.996, 0.7236, 0.8586], ["O", 0.3515, 0.3386, 0.5615], ["O", 0.9232, 0.3067, 0.7782], ["O", 0.6568, 0.6458, 0.9892], ["O", 0.5094, 0.806, 0.9552], ["Si", 0.288, 0.8561, 0.6113], ["Ta", 0.3233, 0.3583, 0.6172], ["O", 0.6147, 0.5898, 0.7191], ["O", 0.9934, 0.634, 0.6535], ["O", 0.6666, 0.7812, 0.6502], ["Si", 0.2224, 0.823, 0.9172], ["O", 0.561, 0.0214, 0.4665], ["N", 0.1375, 0.2886, 0.7264], ["O", 0.7507, 0.7719, 0.4791], ["O", 0.4575, 0.1966, 0.9531], ["Ta", 0.1778, 0.0906, 0.665], ["O", 0.8927, 0.4747, 0.5509], ["Ta", 0.8047, 0.9718, 0.8937], ["O", 0.2304, 0.4752, 0.5139], ["Ta", 0.0158, 0.1883, 0.7457], ["Si", 0.4995, 0.0765, 0.5078], ["O", 0.1467, 0.4322, 0.5942], ["Ta", 0.5175, 0.8073, 0.6734], ["Ta", 0.3422, 0.344, 0.4999], ["O", 0.4989, 0.2119, 0.8573], ["O", 0.9665, 0.0364, 0.8785], ["O", 0.0178, 0.5204, 0.4775], ["O", 0.8478, 0.7108, 0.7159], ["O", 0.449, 0.6596, 0.6721], ["O", 0.0945, 0.7618, 0.9073], ["O", 0.7176, 0.0992, 0.8686], ["N", 0.0125, 0.3362, 0.9541], ["O", 0.3363, 0.5534, 0.8537], ["O", 0.8845, 0.2068, 0.6944], ["Ta", 0.3811, 0.1939, 0.8996], ["O", 0.2566, 0.7903, 0.4824], ["O", 0.1283, 0.1255, 0.9796], ["Ta", 0.0693, 0.4821, 0.5322], ["O", 0.3344, 0.7274, 0.9102], ["O", 0.9038, 0.9097, 0.4418], ["O", 0.0472, 0.0522, 0.7033], ["O", 0.3314, 0.5203, 0.7627], ["O", 0.7797, 0.9781, 0.7058], ["O", 0.1986, 0.9658, 0.6256], ["Ta", 0.3756, 0.6254, 0.805], ["Ta", 0.9381, 0.6004, 0.7491], ["N", 0.7198, 0.1092, 0.6311], ["O", 0.2453, 0.9041, 0.874], ["O", 0.7206, 0.3251, 0.7389], ["O", 0.4199, 0.4315, 0.4588], ["N", 0.4875, 0.7679, 0.5132], ["O", 0.8877, 0.8421, 0.9868], ["O", 0.4695, 0.5736, 0.9512], ["O", 0.7864, 0.5763, 0.7813], ["O", 0.6956, 0.2784, 0.8181], ["O", 0.0983, 0.0924, 0.4397], ["O", 0.2418, 0.9119, 0.9555], ["Si", 0.3552, 0.8449, 0.5165], ["O", 0.8238, 0.6734, 0.5924], ["Ta", 0.6067, 0.1888, 0.5959], ["Ta", 0.6736, 0.994, 0.7537], ["Ta", 0.0345, 0.2756, 0.6027], ["O", 0.3906, 0.8883, 0.4303], ["O", 0.3795, 0.3396, 0.7064], ["O", 0.8613, 0.807, 0.8754], ["O", 0.9924, 0.6627, 0.8012], ["Si", 0.7826, 0.2622, 0.7782], ["O", 0.3599, 0.3736, 0.9916], ["Ta", 0.7589, 0.4991, 0.5825], ["N", 0.2301, 0.4842, 0.6614], ["O", 0.2639, 0.7547, 0.7982], ["O", 0.0438, 0.2996, 0.5451]]}, "definitions": "The barrier for holes is the channel's valence edge less the insulator's, and that for electrons is the insulator's conduction edge less the channel's. By our own rule, the glass's valence edge passes over one filled level for every 20 anions, which in oxides usually puts it 0.2 to 0.7 eV under the highest, and with nitrogen can put it further. Its conduction edge passes over up to as many empty levels that are spread over fewer than ten atoms.", "run_times": ["r²SCAN and HSE06 on the channel's crystal in our DFT code (8 atoms): 120 s on 16 vCPUs (Intel Xeon).", "melt, quench and vibrations of the glass with PET-MAD, 6 runs (102 atoms): 837 to 2,651 s each on 4 vCPUs (AMD EPYC, Intel Xeon).", "r²SCAN relaxation of the glass in our DFT code, 6 runs (102 atoms): 192 to 663 s each on 16 vCPUs (AMD EPYC, Intel Xeon).", "levels of the glass in our DFT code, once with HSE06 and twice with dielectric-dependent PBE0, 6 runs (102 atoms): 224 to 734 s each on 16 vCPUs (AMD EPYC, Intel Xeon).", "melt and quench of the insulator on the channel with PET-MAD, 10 runs (218 atoms): 1,091 to 1,811 s each on 16 vCPUs (AMD EPYC).", "r²SCAN relaxation of the stack in our DFT code, 10 runs (218 atoms): 218 to 512 s each on 16 vCPUs (AMD EPYC, Intel Xeon)."]}